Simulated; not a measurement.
{"formula": "Nb2CrCo3", "space_group": "R-3m", "property": "magnetic ordering temperature, exchange couplings and magnons", "method": {"name": "r²SCAN linear response, with a classical Monte Carlo", "program": "The DFT code and UppASD 6.0.2"}, "notes": ["The spins are turned slightly, with all the electrons free to relax, and the energy is mapped on E = −Σ J e·e over pairs of unit vectors, so a positive J favours parallel spins.", "The model leaves out anisotropy, which can hold a collinear order against a small gain.", "The Curie–Weiss temperature is much rougher than an ordering temperature, and can have the wrong sign where couplings compete.", "A coupling's neighbours are the number of such pairs that an atom of its first site has, on average.", "The remaining notes are on the crystal's structure and ground state.", "r²SCAN puts the magnetic metals Cr, Fe and Co too low in energy beside many of their compounds, so one that has been made can seem unstable, most of all where that element is among its competing phases.", "r²SCAN can give a metal moments that are too large, or that the real one lacks, and can choose the wrong order."], "caution": "Some of these results are doubtful; see the notes after them.", "values": {"neel_temperature_K": null, "mean_field_temperature_K": null, "curie_weiss_temperature_K": 279, "model_keeps_the_order": false, "magnon_bandwidth_meV": null, "mean_spins_with_what_they_induce_μB": {"Cr": 0.9, "Co": 1.39}, "chief_couplings": [{"pair": "Cr–Co", "distance_Å": 2.39, "neighbours": 3, "spins": "parallel", "J_meV": 20.9}, {"pair": "Cr–Co", "distance_Å": 2.39, "neighbours": 3, "spins": "33% opposed", "J_meV": 9.2}, {"pair": "Cr–Co", "distance_Å": 4.18, "neighbours": 2, "spins": "opposed", "J_meV": -3.8}, {"pair": "Cr–Co", "distance_Å": 4.18, "neighbours": 4, "spins": "half opposed", "J_meV": 1.5}, {"pair": "Cr–Co", "distance_Å": 4.18, "neighbours": 6, "spins": "33% opposed", "J_meV": -1.4}, {"pair": "Cr–Co", "distance_Å": 5.4, "neighbours": 12, "spins": "83% opposed", "J_meV": {"from": -4.9, "to": -2.0}}, {"pair": "Co–Co", "distance_Å": 2.42, "neighbours": 1.33, "spins": "parallel", "J_meV": 46.6}, {"pair": "Co–Co", "distance_Å": 2.42, "neighbours": 2.67, "spins": "half opposed", "J_meV": -6.9}, {"pair": "Co–Co", "distance_Å": 4.13, "neighbours": 1.33, "spins": "opposed", "J_meV": 1.5}, {"pair": "Co–Co", "distance_Å": 4.13, "neighbours": 1.33, "spins": "parallel", "J_meV": -1.1}, {"pair": "Co–Co", "distance_Å": 4.13, "neighbours": 1.33, "spins": "parallel", "J_meV": 0.1}, {"pair": "Co–Co", "distance_Å": 4.19, "neighbours": 1.33, "spins": "opposed", "J_meV": 7.0}, {"pair": "Co–Co", "distance_Å": 4.19, "neighbours": 2.67, "spins": "half opposed", "J_meV": 4.0}, {"pair": "Co–Co", "distance_Å": 4.79, "neighbours": 6, "spins": "33% opposed", "J_meV": {"from": 0.3, "to": 8.0}}, {"pair": "Co–Co", "distance_Å": 4.84, "neighbours": 0.667, "spins": "parallel", "J_meV": 9.9}, {"pair": "Co–Co", "distance_Å": 4.84, "neighbours": 4, "spins": "67% opposed", "J_meV": -5.4}, {"pair": "Co–Co", "distance_Å": 4.84, "neighbours": 1.33, "spins": "opposed", "J_meV": 3.5}, {"pair": "Cr–Cr", "distance_Å": 4.79, "neighbours": 6, "spins": "33% opposed", "J_meV": 18.1}]}, "structure": {"cell": {"a": 4.841, "c": 11.67}, "sites": [["Nb", "6c", 0, 0, 0.3733], ["Cr", "3a", 0, 0, 0], ["Co", "9d", 0.5, 0, 0.5]], "relaxed_in": "r²SCAN", "starting_structure": "a calculated one from the Alexandria database"}, "ground_state": {"method": "r²SCAN", "program": "dft", "energy_above_hull_meV_per_atom": 83, "magnetic_order": "antiferromagnetic", "kind_of_order_is_decided_in_this_method": false}, "notes_on_the_results": {"notes": ["In this calculation it is a metal. The moment on Nb (0.23 μB) counts as induced, and not as a spin. Induced moments are by Hirshfeld's partitioning.", "All of one atom's couplings add up to: Cr +159, Co +106 meV. In such a sum each counts as positive where it favours this order. The model fades them out between 12 and 24 Å, and each sum is of the faded ones, though the chief couplings are given whole. Pairs that the crystal's symmetry relates have different couplings in this order, which no Heisenberg model on a rigid lattice would give. One cause may be that the order strains the cell, so that the pairs' lengths differ from those listed by up to 0.07 Å. The couplings are therefore averaged, and then add up to: Cr +133, Co +57.4 meV. In the model, parallel spins lie 0.58 meV per spin below this order, with the structure held.", "Cooled in UppASD, the model ends in a spiral or canted state, 4.3 meV per spin below this order. That gain is 10.1% of the cooled state's energy. In that state the Co–Co pairs at 2.42 Å that are opposed in this order have a mean cosine of +0.57, and the Cr–Co pairs at 5.40 Å that are opposed in this order have a mean cosine of −0.12. That is for the averaged couplings. With those that were calculated, a small turn lowers this order's energy markedly, so a canted state or another order may lie lower.", "In a classical Monte Carlo (UppASD) the cooled state orders at 146 K, against 372 K in mean field. Since that state isn't the collinear order that was calculated, neither of its temperatures is given as a value. Couplings from small turns may not hold so far from the calculated order, so they suggest only that turning some spins would lower it. Pairs with the small moments of Cr carry 47% of the couplings. Such moments change their size as they turn, which the model leaves out, so the temperatures are rough.", "The response is on a k-mesh of 605 points, with a smearing of 0.1 eV.", "A metal's distant couplings converge slowly. In our test on 142 metals of up to 16 atoms, by the force theorem, a k-mesh 1.5 times as fine, with the couplings faded out by 36 Å, changed the mean-field temperature by a median 1%. It changed those stiffnesses and magnon speeds that we would give as values by a median 3%, and one in ten by over 14%, and it reversed the order's stability against small turns in 9 of the metals.", "The remaining notes are on the crystal's structure and ground state.", "The magnetic order is undecided, since the lowest states are too close to rank with confidence.", "In its magnetic order, a distortion strains the crystal by up to 1.8% and shifts atoms by up to 0.04 Å, which is averaged out in the structure that is given."]}, "run_times": {"this_property": ["r²SCAN single point (12 atoms, 108 k-points, spin-polarised, light settings): 21 s on 4 vCPUs (AMD EPYC).", "r²SCAN single point with exchange couplings (12 atoms, 605 k-points, spin-polarised): 77 min on 16 vCPUs (Intel Xeon).", "UppASD, classical Heisenberg Monte Carlo temperature scan with the model's ground state (8 spins and 11,736 couplings per cell, supercells of some thousands of spins): 34 min on 4 vCPUs (AMD EPYC).", "Together these used 23 vCPU-hours."]}}